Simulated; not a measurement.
{"formula": "WMo3", "space_group": "R-3m", "property": "vacancy", "of": {"defect": "W vacancy", "charge": 0}, "method": {"name": "r²SCAN supercell, relaxed in a fixed cell", "program": "dft", "known_error": "In 25 pure metals the vacancy's energy was 0.3 eV from the measured one on average and up to 1.1 eV off; no alloy or metallic compound was checked, and of magnetic compounds only two oxides, whose O vacancies were 0.3 and 0.9 eV too high."}, "notes": ["It is in a supercell of 48 atoms that repeats every 9.3 Å.", "In the compound the chemical potential of W is at most its element's, and wherever it is lower, the vacancy costs less by as much.", "The values leave out spin–orbit coupling."], "caution": "Some of these results are doubtful; see the notes after them.", "values": {"formation_energy_with_its_atom_put_in_its_element_eV": 3.33, "the_same_with_no_atom_moved_eV": 3.41, "element_as": "bcc W (space group Im-3m)", "change_of_net_moment_muB": 0.0}, "structure": {"cell": {"a": 8.925, "c": 2.734}, "sites": [["W", "3a", 0, 0, 0], ["Mo", "9e", 0.5, 0, 0]], "relaxed_in": "r²SCAN", "starting_structure": "a calculated one from the Alexandria database"}, "ground_state": {"method": "r²SCAN", "program": "dft", "energy_above_hull_meV_per_atom": 4, "magnetic_order": "none"}, "notes_on_the_results": {"notes": ["The energy with no atom moved is rough, since it adds the gain by relaxing as found on the relaxation's coarser k-points.", "Relaxing moves the nearest atoms: 12 Mo by 0.02 Å inwards; 2 W by 0.02 Å inwards.", "The final run's finer k-points raised the vacancy's energy by 0.12 eV, which is included. A learned potential (PET-OMat) gave DFT its first guess, and found no other low minimum by pushing the atoms around this vacancy."]}, "run_times": {"this_property": ["The learned potential PET-OMat, relaxations of a supercell with a vacancy (47 atoms, 1 defect position): 28 s on 16 vCPUs (AMD EPYC).", "r²SCAN relaxation in a fixed cell, 2 runs (3×3×3 k-mesh, 4 steps): 25 s (48 atoms) and 46 s (47 atoms) on 16 vCPUs (Intel Xeon).", "r²SCAN single point, 5 runs: from 31 s (47 atoms, 3×3×3 k-mesh) to 3.0 min (47 atoms, 210 k-points) on 16 vCPUs (Intel Xeon), summing to 7.0 min.", "r²SCAN single point (4 atoms, 324 k-points): 13 s on 4 vCPUs (Intel Xeon).", "Together these used 2.3 vCPU-hours.", "Its runs, timed or not, include those on the perfect crystal, but not any shared ones behind its element's energy."]}}